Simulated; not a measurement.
{"formula": "CoPd12Sn3", "space_group": "P4/mmm", "property": "orbital make-up of the electronic states", "method": {"name": "r²SCAN, with Löwdin's projections of the states", "program": "our DFT code", "known_error": "In our tests on 61 crystals, our DFT code and VASP agreed within 0.05 eV on a centre and 1 point on a share nine times in ten, but another choice of orbitals often changes a share by 10 to 60% of itself, and typically moves a centre by 0.1 eV, or by 0.3 for an early metal's d and 0.7 for a metal's p."}, "notes": ["Our DFT code projects the states on free atoms' orbitals, made orthogonal by Löwdin's method, and our own script averages over energy, so counts and shares are approximate.", "A shell's centre is the mean energy of the middle 80% of its filled states, over all its element's atoms, and its marks are the means around their 10% and 90% points. Its count includes its share of the bonds, so a formally empty shell has one too.", "Energies are from the Fermi level, and states are counted down to −12 eV, or −17 for Sn 5s and Sn 5p. A shell may have gaps between its marks, so its centre is a mean and needn't be a level. Weight in a distant band can pull a mark far out, and the centre too.", "Densities of states are of both spins, and are converged to about 5%, except beside narrow peaks and in dips. Those at the Fermi level are averaged over about 0.1 eV, so beside a steep edge they take in its tail.", "The rest of the states lies in shells that aren't named, such as most elements' outer s, or in no orbital, as between the atoms. Most metals' empty p shells aren't projected on, so their neighbours' counts and shares take in part of that weight.", "These states are calculated without spin–orbit coupling, which would split Sn 5p.", "The remaining notes are on the crystal's structure and ground state.", "r²SCAN puts the magnetic metals Cr, Fe and Co too low in energy beside many of their compounds, so one that has been made can seem unstable, most of all where that element is among its competing phases.", "r²SCAN can give a metal moments that are too large, or that the real one lacks, and can choose the wrong order."], "caution": "The crystal's structure or ground state is in some doubt; see the notes after the results.", "values": {"filled_shells": {"Co 3d": {"electrons_per_atom": 7.5, "centre_eV": -2.82, "lower_mark_eV": -4.7, "upper_mark_eV": -0.7}, "Pd 4d": {"electrons_per_atom": 9.4, "centre_eV": -2.74, "lower_mark_eV": -4.7, "upper_mark_eV": -0.9}, "Sn 5s": {"electrons_per_atom": 1.4, "centre_eV": -7.6, "lower_mark_eV": -9.5, "upper_mark_eV": -0.9}, "Sn 5p": {"electrons_per_atom": 2.4, "centre_eV": -4.27, "lower_mark_eV": -5.8, "upper_mark_eV": -1.5}}, "states_at_the_fermi_level_per_eV_per_atom": 0.46, "mean_states_per_eV_per_atom_in_ranges_from_the_fermi_level": {"−1.5 to 0 eV": 1.23, "−0.3 to 0 eV": 0.71, "0 to 0.3 eV": 0.32, "0 to 1.5 eV": 0.4}, "shares_at_the_fermi_level_percent": {"Pd 4d": 71, "Sn 5p": 7, "Co 3d": 5, "Sn 5s": 3, "the rest": 14}, "states_at_the_fermi_level_per_eV_per_atom_of_its_element": {"Co 3d": 0.34, "Pd 4d": 0.43, "Sn 5s": 0.083, "Sn 5p": 0.17}}, "structure": {"cell": {"a": 3.971, "c": 15.818}, "sites": [["Co", "1a", 0, 0, 0], ["Pd", "1c", 0.5, 0.5, 0], ["Pd", "1d", 0.5, 0.5, 0.5], ["Pd", "2h", 0.5, 0.5, 0.2458], ["Pd", "4i", 0, 0.5, 0.1175], ["Pd", "4i", 0, 0.5, 0.3723], ["Sn", "1b", 0, 0, 0.5], ["Sn", "2g", 0, 0, 0.2438]], "relaxed_in": "r²SCAN", "starting_structure": "a calculated one from the Alexandria database"}, "ground_state": {"method": "r²SCAN", "program": "our DFT code", "energy_above_hull_meV_per_atom": 27, "magnetic_order": "ferromagnetic", "kind_of_order_is_decided_in_this_method": false}, "notes_on_the_results": {"notes": ["Within 1.5 eV of the Fermi level the density of states, per eV and atom and averaged over about 0.1 eV, is highest (1.96) at −1.40 eV. Within 1.5 eV of the Fermi level it is lowest (0.22) at +0.40 eV.", "The remaining notes are on the crystal's structure and ground state.", "The magnetic order is undecided, since the lowest states are too close to rank with confidence."]}, "run_times": {"this_property": ["Our DFT code, r²SCAN single point with density of states (16 atoms, 243 k-points, 1,445-point k-mesh for the density of states, spin-polarised): 2.4 min on 16 vCPUs (Intel Xeon)."]}}